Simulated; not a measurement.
{"formula": "SrSnO3", "space_group": "Cmcm", "property": "point defect", "of": {"defect": "interstitial O"}, "method": {"name": "r²SCAN supercell at one k-point, searched from several starting structures in PBEsol, corrected for its size, and set against HSE06's band edges", "program": "VASP 6.6.1, with our DFT code for the band edges and the permittivity, and pydefect 0.10.1 for the correction"}, "notes": ["Charges from +2 to −2 were calculated, in a supercell of 50 atoms whose images lie 9.5 Å apart. There, at one mean-value k-point, away from Γ, VASP relaxed 16 defect structures with PBEsol, and then, with r²SCAN, the best at each charge that the defect held. A relaxation stops, often at its first step in the second functional, once it is predicted to gain under 4 meV more in the first or 8 meV in the second, and that gain is counted. One that runs out of steps may have up to 50 meV left. The size correction (after Kumagai and Oba) uses a static permittivity of 11.0 to 13.3 by axis.", "O₂ is taken as no richer than at 1000 K and 1 bar, and all else is at 0 K.", "The remaining notes are on the crystal's structure and ground state.", "The gap in r²SCAN is typically 20 to 30% too narrow, by our tests."], "caution": "Some of these results are doubtful; see the notes after them.", "structure": {"cell": {"a": 3.187, "b": 10.78, "c": 7.706}, "sites": [["Sr", "4c", 0, 0.2562, 0.25], ["Sn", "4a", 0, 0, 0], ["O", "4c", 0, 0.9337, 0.25], ["O", "8f", 0, 0.3748, 0.5489]], "relaxed_in": "r²SCAN", "starting_structure": "a calculated one from the Alexandria database"}, "values": {"host_band_gap_eV": 4.13, "stable_charges": [1, 0, -2], "further_charges_may_be_stable": true, "transition_levels": [{"charges": "+1/0", "above_valence_band_eV": 1.26, "below_conduction_band_eV": 2.87}, {"charges": "0/-2", "above_valence_band_eV": 3.81, "below_conduction_band_eV": 0.32}], "formation_energy_with_fermi_level_at_valence_band_top_eV": {"+1": 1.72, "0": 2.98, "-1": 6.92, "-2": 10.6}, "formation_energy_with_fermi_level_in_mid_gap_eV": 2.98, "growth_for_these_energies": {"favours_the_defect": "most", "chemical_potentials_from_elements_at_0_K_eV": {"O": -1.1}, "in_equilibrium_with": ["the phases into which the crystal would decompose, in its place", "O₂ gas at 1000 K and 1 bar"]}, "opposite_growth": {"chemical_potentials_from_elements_at_0_K_eV": {"O": -2.87}, "in_equilibrium_with": ["the phases into which the crystal would decompose, in its place", "elemental Sn", "solid Sr₃Sn₂O₇ from the Materials Project", "solid Sr₂Sn₃O₈ (structure by analogy)"], "adds_to_formation_energy_eV": 1.77}, "unpaired_electrons": {"+1": 1, "0": 0, "-2": 0}, "capture_of_a_carrier": {"charge_before": 1, "captures": "electron", "zero_phonon_line_eV": 2.86, "relaxation_energy_eV": 0.85, "mean_phonon_energy_meV": 62, "huang_rhys_factor": 13.8, "classical_barrier_to_nonradiative_capture_eV": 1.19, "emission_peak_if_radiative_eV": 2.01, "emission_width_at_300_K_eV": 0.59}}, "ground_state": {"method": "r²SCAN", "program": "our DFT code", "energy_above_hull_meV_per_atom": 68, "magnetic_order": "none"}, "notes_on_the_results": {"notes": ["Aligned by the mean electrostatic potential, HSE06's valence-band top lies 0.84 eV below r²SCAN's, and its conduction-band bottom 0.14 eV above r²SCAN's, whose gap is 3.15 eV with the supercell's settings. These values leave out spin–orbit coupling, which hardly changes the ground state's gap. Unless it is said below, a deep level stays put while those edges move, so its depth changes by that edge's shift.", "The level (0/−2) takes more than one electron at once (negative U), and there the charge −1 lies 0.13 eV higher.", "At a charge of −2, it has 1 Sn at 1.98 Å, 3 Sr at 2.28 Å and 3 O at 2.31 Å. At a charge of 0, it has 1 O at 1.47 Å. At a charge of +1, with one unpaired electron and 42% of the atoms' spin on one O, it has 1 O at 1.40 Å. At a charge of +2, it has 1 O at 1.39 Å.", "These energies put the crystal 29 meV per atom above its competing phases of other formulas, which is within the functional's error, so it is taken as level with them, which narrows the chemical potentials' range or fixes them. From its element at 0 K, whatever else that would form, it costs 1.10 eV less.", "At a charge of +1 the defect can capture an electron from the conduction-band bottom, which frees 2.86 eV. The atoms then move, by 2.0 amu^½ Å in mass-weighted distance, and give 0.85 eV to phonons, so the emission peaks at 2.01 eV. Of that relaxation, 0.35 eV is the correction for the cell's size, mostly for the ions' polarisation beyond it. The motion and its forces are only those within the cell. By the forces that set off that motion, the phonons' mean energy is 62 meV, and so the Huang–Rhys factor is 14. That makes the band 0.54 eV wide at half its height in the cold, and 0.59 eV at 300 K. The two states' parabolas cross 1.2 eV up, which is the classical barrier to capture without light. Any error in HSE06's gap passes into these energies. Stiff modes rule the phonons' mean energy, so the Huang–Rhys factor is a lower bound. In our tests in GaN, this method's emission peaks were 0.15 to 0.9 eV too low.", "At a charge of +2, but for the move of the valence-band top to HSE06's, holes are bound hardly more deeply than in the perfect crystal, if at all, and may lie on the host. So that charge isn't counted. Whether a charge more positive than +1 is stable isn't known, since that turns on an energy that this method can't give.", "These numbers aren't settled, and are only for information. With the Fermi level at the valence-band top, the formation energy came out at 1.43 eV at a charge of +2. Counted from the valence-band top, the runs put the level (+2/+1) at 0.29 eV.", "Each charge's spin was chosen at a k-point that splits degenerate levels, and in PBEsol unless another came close there, so a higher one may be the true one. Only its likeliest places were calculated, so a lower one may have been missed. Only the nearest neighbours are listed, so longer bonds may be left out. HSE06 often makes so wide a gap too narrow, by a few tenths of an eV or, in the widest, by over 2 eV, so levels may lie further from one edge or both than is given, and one just inside the true gap may be missed. The edges' error also passes into the formation energies of charged states, and of those with a shallow or localised carrier.", "The remaining notes are on the crystal's structure and ground state.", "The crystal lies 68 meV per atom above another structure of this formula, a measured one (COD 9014162) in space group Pnma."], "on_the_method": {"known_error": "This sort of defect wasn't checked systematically, but donors' levels deeper than 0.1 eV were 0.4 eV from measured ones on average, and anion vacancies' 0.6 eV; formation energies were 0.5 eV off for Schottky and Frenkel pairs, nearly all in halides, and a like calculation of neutral oxygen vacancies was 0.8 eV off."}}, "run_times": {"this_property": ["Our DFT code, r²SCAN single point (10 atoms, 80 k-points): 4 s on 4 vCPUs (AMD EPYC).", "Our DFT code, HSE06 single point with band energies (10 atoms, 48 k-points, bands at 1 k-point): 31 s on 16 vCPUs (Intel Xeon).", "Our DFT code, r²SCAN single point with band energies (10 atoms, 144 k-points, bands at 4 k-points): 9 s on 4 vCPUs (Intel Xeon).", "Our DFT code, r²SCAN DFPT Γ-point phonons, permittivity and Born charges with their ground state (10 atoms, 80 k-points, further k-points of its own for the field's response): 31 s on 16 vCPUs (Intel Xeon).", "pydefect, finite-size charge corrections, 25 runs: 1 to 2 s each on 4 vCPUs (AMD EPYC), summing to 43 s.", "Its runs, timed or not, include those on the perfect crystal, and any on an element, but not those behind its hull of competing phases."]}}